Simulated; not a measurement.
{"formula": "BaGeOF4", "space_group": "Pbcm", "property": "point defect", "of": {"defect": "Ba vacancy"}, "method": {"name": "HSE06 supercell at one k-point, with the atoms held where r²SCAN left them after a search in PBEsol, and corrected for its size", "program": "VASP 6.6.1, with our DFT code for the band gap and the permittivities, and pydefect 0.10.1 for the correction", "known_error": "This sort of defect wasn't checked systematically, but donors' levels deeper than 0.1 eV were 0.3 eV from measured ones on average, and anion vacancies' 0.5 eV; it binds localised holes less deeply than our study in r²SCAN, by up to 2 eV in the widest gaps."}, "notes": ["Charges from +2 to −2 were calculated, in a supercell of 112 atoms whose images lie 10.7 Å apart. There, at one mean-value k-point, away from Γ, VASP relaxed 41 defect structures with PBEsol, and then, with r²SCAN, the best at each charge that the defect held. A relaxation stops, often at its first step in the second functional, once it is predicted to gain under 4 meV more in the first or 8 meV in the second, and that gain is counted. One that runs out of steps may have up to 50 meV left. The size correction (after Kumagai and Oba) uses a static permittivity of 8.7 to 11.4 by axis.", "Each charge's spin was chosen at a k-point that splits degenerate levels, and in PBEsol unless another came close there, so a higher one may be the true one. Only the nearest neighbours are listed, so longer bonds may be left out.", "The remaining notes are on the crystal's structure and ground state.", "The gap of a halide in r²SCAN is typically 25 to 35% too narrow, by our tests."], "caution": "Some of these results are doubtful; see the notes after them.", "structure": {"cell": {"a": 5.304, "b": 13.34, "c": 5.34}, "sites": [["Ba", "4d", 0.2362, 0.1008, 0.25], ["Ge", "4d", 0.1994, 0.8234, 0.25], ["O", "4c", 0.941, 0.25, 0], ["F", "4d", 0.0809, 0.4093, 0.25], ["F", "4d", 0.4902, 0.2689, 0.25], ["F", "8e", 0.321, 0.5837, 0.517]], "relaxed_in": "r²SCAN", "starting_structure": "a guess, made by putting other elements into another crystal's structure, and relaxing or resizing it with learned potentials"}, "values": {"host_band_gap_eV": 6.28, "stable_charges": [2, -1, -2], "transition_levels": [{"charges": "+2/-1", "above_valence_band_eV": 1.04, "below_conduction_band_eV": 5.24}, {"charges": "-1/-2", "above_valence_band_eV": 1.34, "below_conduction_band_eV": 4.94}]}, "ground_state": {"method": "r²SCAN", "program": "our DFT code", "energy_above_hull_meV_per_atom": 0, "magnetic_order": "none"}, "notes_on_the_results": {"notes": ["VASP then ran HSE06 on five of the defect's structures and on the perfect cell, with the atoms held. Those are the states that were stable in r²SCAN or might become so, and the hybrid hasn't tested any other charge. The valence-band top is the perfect cell's highest level, moved by r²SCAN's step from its k-point to the true top, and the gap of 6.3 eV is HSE06's by our DFT code.", "As the Fermi level rises through the gap, the defect's charge goes from +2 to −1, then −2. (+2/−1) lies 1.04 eV above the valence-band top and 5.24 eV below the conduction-band bottom. It takes more than one electron at once (negative U), and there the charge +1 lies 0.93 eV higher and 0 lies 0.43 eV higher. (−1/−2) lies 1.34 eV above the valence-band top and 4.94 eV below the conduction-band bottom.", "Counting from the valence-band top, the study from r²SCAN's energies, in the same gap, has (+2/−1) unsettled at 0.56 eV; (−1/−2) at 2.35 eV. That study's energy at a charge of −1 isn't plain r²SCAN's, whose self-interaction tends to spread a carrier. The trapped hole's energy is taken from its orbital, as calculated in the same structure without that carrier. Not all of that study's levels are settled.", "At a charge of −2, its 8 nearest F (at first 2.62 to 3.06 Å away) move about 0.1 Å outwards, and its 2 nearest O (at first 2.86 Å away) move about 0.1 Å outwards. At a charge of −1, with one unpaired electron and 79% of the atoms' spin on one O, its 8 nearest F (at first 2.62 to 3.06 Å away) move about 0.1 Å outwards, and its 2 nearest O (at first 2.86 Å away) move about 0.1 Å outwards. At a charge of +2, with two unpaired electrons and 99% of the atoms' spin on two O, one O atom nearby moves 2.8 Å, into the empty site, and then has 1 O at 1.22 Å, while one other O atom moves 2.5 Å towards the site.", "At a charge of +2, HSE06 leaves a force of 1.4 eV/Å, net of any in the perfect cell, on an atom, so that state might gain up to some tenths of an eV by relaxing. With self-interaction taken out, the study in r²SCAN traps a hole 2.35 eV from the valence-band top, at a charge of −1. Methods can differ by half an eV or more on such a carrier, even on one structure.", "At a charge of +2 and 0 at least one starting structure didn't settle, or rearranged the whole cell, and is left out. At a charge of 0 or above, the vacancy's holes can bond the anions around it in many ways. So further starting structures brought those anions together, or moved one towards the empty site. The most promising new structures, if any, were also relaxed in r²SCAN, and count where it finds them clearly lower. A still lower one isn't ruled out.", "HSE06 often makes so wide a gap too narrow, by a few tenths of an eV or, in the widest, by over 2 eV, so levels may lie further from one edge or both than is given, and one just inside the true gap may be missed."]}, "run_times": {"this_property": ["Our DFT code, r²SCAN single point (28 atoms, 36 k-points): 16 s on 4 vCPUs (AMD EPYC).", "Our DFT code, HSE06 single point with band energies (28 atoms, 18 k-points, bands at 2 k-points): 96 s on 16 vCPUs (Intel Xeon).", "Our DFT code, r²SCAN single point with band energies (28 atoms, 64 k-points, bands at 4 k-points): 31 s on 4 vCPUs (AMD EPYC).", "Our DFT code, r²SCAN DFPT Γ-point phonons, permittivity and Born charges with their ground state (28 atoms, 36 k-points, further k-points of its own for the field's response): 82 s on 16 vCPUs (Intel Xeon).", "pydefect, finite-size charge corrections, 37 runs: 2 to 4 s each on 4 vCPUs, summing to 88 s.", "Its runs, timed or not, include those on the perfect crystal, and the semilocal search for the defect's structures."]}}